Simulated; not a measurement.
{"formula": "Ca4Ag5Au2", "space_group": "P2/m", "property": "Bader charges", "method": {"name": "r²SCAN, with Bader's analysis of the density", "program": "our DFT code", "known_error": "In our tests on over 100 crystals, our DFT code's and VASP's mean charges of an element differed by 0.01 e in the median, and by about 0.3 e at most, in perchlorates, where our DFT code's match a calculation with all the electrons."}, "notes": ["Sites are numbered by element in the order of the structure's list, and are given only where an element's atoms differ by 0.05 e or more.", "A Bader charge is not an oxidation state: in a salt it's usually smaller, and in an alloy it also counts how the atoms share the space.", "Our own script averages the atoms' charges, and gives any maximum of the density on a bond between two like atoms of a non-metal or metalloid to those atoms.", "Electrons between the atoms, as in an electride, count as an atom's unless the density has a maximum there.", "The values leave out spin–orbit coupling."], "values": {"mean_charges_e": {"Ca": 1.41, "Ag": -0.66, "Au": -1.16}, "charges_of_unlike_sites_e": {"Ag1": -0.61, "Ag2": -0.66, "Ag3": -0.68}, "mean_basin_volumes_Å3": {"Ca": 14.5, "Ag": 28.6, "Au": 29.7}}, "structure": {"cell": {"a": 7.295, "b": 4.098, "c": 8.74, "beta": 94.72}, "sites": [["Ca", "2m", 0.2612, 0, 0.5843], ["Ca", "2m", 0.2832, 0, 0.1264], ["Ag", "1b", 0, 0.5, 0], ["Ag", "2n", 0.0287, 0.5, 0.327], ["Ag", "2n", 0.3415, 0.5, 0.8689], ["Au", "2n", 0.4116, 0.5, 0.3552]], "relaxed_in": "r²SCAN", "starting_structure": "a calculated one from the Alexandria database"}, "ground_state": {"method": "r²SCAN", "program": "our DFT code", "energy_above_hull_meV_per_atom": 63, "magnetic_order": "none"}, "run_times": {"this_property": ["Our DFT code, r²SCAN single point with Bader charges (11 atoms, 336 k-points): 16 s on 16 vCPUs (Intel Xeon)."]}}